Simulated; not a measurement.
{"formula": "CaHf2WO8", "space_group": "Cmmm", "property": "orbital make-up of the electronic states", "method": {"name": "r²SCAN, with Löwdin's projections of the states", "program": "our DFT code", "known_error": "In our tests on 61 crystals, our DFT code and VASP agreed within 0.05 eV on a centre and 1 point on a share nine times in ten, but another choice of orbitals often changes a share by 10 to 60% of itself, and typically moves a centre by 0.1 eV, or by 0.3 for an early metal's d and 0.7 for a metal's p."}, "notes": ["Our DFT code projects the states on free atoms' orbitals, made orthogonal by Löwdin's method, and our own script averages over energy, so counts and shares are approximate.", "A shell's centre is the mean energy of the middle 80% of its filled states, over all its element's atoms, and its marks are the means around their 10% and 90% points. Its count includes its share of the bonds, so a formally empty shell has one too.", "What a shell has below the lowest energy that is counted, as in the 2s bands of N, O and F, is left out, so its count can be short.", "Energies are from the valence-band top, and states are counted down to −12 eV. A shell may have gaps between its marks, so its centre is a mean and needn't be a level. Weight in a distant band can pull a mark far out, and the centre too.", "The shares of the highest filled and the lowest empty state are means over any states that are degenerate with them. Those within 0.3 eV can differ, since a flatter band nearby can outweigh that state.", "The rest of the states lies in shells that aren't named, such as most elements' outer s, or in no orbital, as between the atoms. Most metals' empty p shells aren't projected on, so their neighbours' counts and shares take in part of that weight.", "The empty d shell of Ca is projected on for the shares, and not for the counts.", "The d shell of Ca is wide enough to take in part of the neighbours' states, so its weight in the filled states can be too high.", "These states are calculated without spin–orbit coupling, which would split Hf 5d and W 5d.", "The remaining notes are on the crystal's structure and ground state.", "The gap in r²SCAN is typically 20 to 30% too narrow, by our tests."], "values": {"filled_shells": {"Hf 5d": {"electrons_per_atom": 1.6, "centre_eV": -3.24, "lower_mark_eV": -5.1, "upper_mark_eV": -1.6}, "W 5d": {"electrons_per_atom": 3.0, "centre_eV": -4.52, "lower_mark_eV": -5.6, "upper_mark_eV": -2.6}, "O 2p": {"electrons_per_atom": 5.0, "centre_eV": -2.41, "lower_mark_eV": -4.9, "upper_mark_eV": -0.8}}, "shares_within_0.3_eV_of_the_valence_band_top_percent": {"O 2p": 98, "the rest": 1}, "shares_within_0.3_eV_of_the_conduction_band_bottom_percent": {"W 5d": 59, "O 2p": 19, "Hf 5d": 18, "Ca 3d": 1, "the rest": 3}, "shares_of_the_highest_filled_state_percent": {"O 2p": 99}, "shares_of_the_lowest_empty_state_percent": {"W 5d": 59, "Hf 5d": 29, "O 2p": 11, "the rest": 1}}, "structure": {"cell": {"a": 6.773, "b": 6.878, "c": 6.507}, "sites": [["Ca", "2a", 0, 0, 0], ["Hf", "4l", 0, 0.5, 0.2454], ["W", "2d", 0, 0, 0.5], ["O", "4i", 0, 0.3197, 0], ["O", "4j", 0, 0.2875, 0.5], ["O", "8o", 0.1965, 0, 0.2913]], "relaxed_in": "r²SCAN", "starting_structure": "a calculated one from the Alexandria database"}, "ground_state": {"method": "r²SCAN", "program": "our DFT code", "energy_above_hull_meV_per_atom": 117, "magnetic_order": "none"}, "run_times": {"this_property": ["Our DFT code, r²SCAN single point with density of states, 2 runs (12 atoms, 100 k-points, 1,296-point k-mesh for the density of states): 14 to 16 s each on 16 vCPUs (AMD EPYC).", "Of these, the runs added for the analysis of the shells (methods run: r²SCAN) used 4.3 vCPU-minutes.", "Of these, the runs added for the analysis of the band edges (methods run: r²SCAN) used 3.7 vCPU-minutes.", "A calculation may also rest on runs that weren't added for it."]}}